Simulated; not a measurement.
{"formula": "MnFe4IrSi2", "space_group": "P-4m2", "property": "electric field gradients and quadrupole couplings", "method": {"name": "r²SCAN", "program": "dft", "known_error": "These runs use the DFT code's usual PAW data, as the ground state did."}, "notes": ["The gradients are for atoms at rest. Vzz is the tensor's principal value of largest size. A coupling is the size of eQVzz/h, for the isotope's tabulated quadrupole moment Q (Stone, IAEA, INDC(NDS)-0833, 2021). A site's number counts its element's sites in the structure's order.", "Spin–orbit coupling is left out, which can move the gradients at and beside Ir. In our tests it moved some heavy elements' by next to nothing, and Bi's in Bi₂Se₃ by over half.", "The gradients are those of the magnetic state, whose order, uneven filling of the orbitals or slight distortion can give a site a gradient or an asymmetry that the structure's symmetry forbids. Where it makes a site's atoms differ, the largest is given. An NQR line leaves out the hyperfine field of that order, which would split it.", "The remaining notes are on the crystal's structure and ground state.", "r²SCAN puts the magnetic metals Cr, Fe and Co too low in energy beside many of their compounds, so one that has been made can seem unstable, most of all where that element is among its competing phases.", "r²SCAN can give a metal moments that are too large, or that the real one lacks, and can choose the wrong order."], "caution": "Some of these results are doubtful; see the notes after them.", "structure": {"cell": {"a": 4.098, "c": 5.634}, "sites": [["Mn", "1a", 0, 0, 0], ["Fe", "1b", 0.5, 0.5, 0], ["Fe", "1d", 0, 0, 0.5], ["Fe", "2g", 0, 0.5, 0.2376], ["Ir", "1c", 0.5, 0.5, 0.5], ["Si", "2g", 0, 0.5, 0.7531]], "relaxed_in": "r²SCAN", "starting_structure": "a calculated one from the Open Quantum Materials Database"}, "values": {"sites": {"Mn": {"Vzz_1e21_V_per_m2": 0.99, "asymmetry": 0.0, "isotope": "55Mn", "quadrupole_coupling_size_MHz": 7.86, "highest_NQR_line_MHz": 2.36}, "Fe1": {"Vzz_1e21_V_per_m2": 0.65, "asymmetry": 0.0}, "Fe2": {"Vzz_1e21_V_per_m2": 1.37, "asymmetry": 0.0}, "Fe3": {"Vzz_1e21_V_per_m2": -0.06, "asymmetry": 0.2}, "Ir": {"Vzz_1e21_V_per_m2": -1.92, "asymmetry": 0.0, "Vzz_axis": "along c", "isotope": "191Ir", "quadrupole_coupling_size_MHz": 37.9, "highest_NQR_line_MHz": 19.0}, "Si": {"Vzz_1e21_V_per_m2": 0.05, "asymmetry": 0.94}}}, "ground_state": {"method": "r²SCAN", "program": "dft", "energy_above_hull_meV_per_atom": 100, "magnetic_order": "ferromagnetic"}, "notes_on_the_results": {"notes": ["At Ir, a coarser mesh of k-points changes the gradient by 6%.", "By Löwdin's projections in the DFT code, Ir's d orbitals hold 8.17 electrons, and dxy + dx²−y² − (dxz + dyz)/2 − dz² is +0.03, with z along the axis of Vzz. These counts move charge from anions to cations, so they compare only between sites with like neighbours, and to about 0.03 electron. A positive imbalance makes Vzz more positive, but uneven p orbitals, which aren't counted, often outweigh it.", "The gradient at Ir is less sure than the known error says.", "At Mn, Fe1, Fe2, Fe3 and Si, a coarser mesh of k-points may change the gradient by up to a quarter, or by 0.04 × 10²¹ V/m² where it is small.", "Where the asymmetry is near 1, Vzz's sign and axis say little."]}, "run_times": {"this_property": ["r²SCAN single point with electric field gradients (8 atoms, 3,920 k-points, spin-polarised): 5.6 min on 4 vCPUs (Intel Xeon).", "r²SCAN single point with electric field gradients on a coarser k-mesh as a check (8 atoms, 1,936 k-points, spin-polarised): 3.1 min on 4 vCPUs (Intel Xeon).", "r²SCAN single point (8 atoms, 864 k-points, spin-polarised): 66 s on 4 vCPUs (AMD EPYC).", "Together these used 39 vCPU-minutes."]}}